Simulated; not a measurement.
{"formula": "Sr4Ti5Si4O22", "space_group": "C2/m", "property": "surface energy and band edges", "of": {"face": "(2 0 -1)", "termination": "half a plane of Ti, with 2 O at 0.38 Å beneath it as cut"}, "method": {"name": "r²SCAN on a slab, with HSE06 for the band edges that are marked so", "program": "dft", "known_error": "In our tests on ten faces, ionisation energies were on average 0.4 eV off in HSE06 and 0.8 in r²SCAN, and up to 1.1 and 1.7 too low (MgO), and seven faces' affinities 0.3 and 0.4 eV off on average, and up to 0.9 and 1.2; the surface energy is untested."}, "notes": ["The band edges are the crystal's own, and leave out the face's states in the gap.", "The cut leaves half of one plane on each side, and a face that ends in a whole plane can have very different values.", "The cut breaks 9.7 Sr–O (2.47 to 2.64 Å), 9.7 Ti–O (1.88 to 1.97 Å) and 3.2 Si–O (1.63 Å) bonds per nm², for the two new faces together.", "The slab is bare and stoichiometric. A learned potential (PET-OMat) chose its cut and starting positions, from which r²SCAN relaxed it, with its middle held. A reconstruction may have been missed.", "The remaining notes are on the crystal's structure and ground state.", "The gap in r²SCAN is typically 20 to 30% too narrow, by our tests."], "caution": "Some of these results are doubtful; see the notes after them.", "structure": {"cell": {"a": 13.962, "b": 5.631, "c": 11.887, "beta": 114.35}, "sites": [["Sr", "4i", 0.265, 0, 0.233], ["Sr", "4i", 0.4538, 0, 0.7604], ["Ti", "2a", 0, 0, 0], ["Ti", "4h", 0, 0.2574, 0.5], ["Ti", "4i", 0.2265, 0, 0.4995], ["Si", "4i", 0.0943, 0, 0.7701], ["Si", "4i", 0.3427, 0, 0.9534], ["O", "4i", 0.0302, 0, 0.8563], ["O", "4i", 0.0951, 0, 0.5004], ["O", "4i", 0.2215, 0, 0.8449], ["O", "4i", 0.3534, 0, 0.0905], ["O", "4i", 0.4075, 0, 0.5006], ["O", "8j", 0.0635, 0.2348, 0.6819], ["O", "8j", 0.1055, 0.2604, 0.0814], ["O", "8j", 0.2083, 0.2499, 0.3819]], "relaxed_in": "r²SCAN", "starting_structure": "a measured one from the Crystallography Open Database", "slab": {"atoms": 105, "thickness_A": 20.6, "surface_cell": {"a": 5.63, "b": 11.38, "gamma": 75.7}}}, "values": {"surface_energy_J_per_m2": 1.4, "ionisation_energy_eV": 7.06, "electron_affinity_eV": 4.65, "ionisation_energy_hse06_eV": 7.83, "electron_affinity_hse06_eV": 4.25, "gap_at_face_eV": 2.15, "filled_surface_states_above_valence_top_eV": 0.27, "tensile_surface_stress_averaged_over_directions_N_per_m": 1.0, "outer_atoms_move_out_from_slab_middle_A": {"Ti": -0.33}}, "ground_state": {"method": "r²SCAN", "program": "dft", "energy_above_hull_meV_per_atom": 0, "magnetic_order": "none"}, "notes_on_the_results": {"notes": ["Relaxing forms new Si–O bonds of 1.63 Å in place of severed ones.", "It moves O atoms by up to 2.5 Å, so the values are of a face that has rearranged, and may no longer end as it was cut.", "The surface stress isn't converged with thickness: a thinner slab gives 0.7 N/m.", "Another cut of this face gives 1.18 J/m², as the mean of its two sides."]}, "run_times": {"this_property": ["The learned potential PET-OMat, first guess at the structure, which DFT may not use (35 atoms): 21 s on 4 vCPUs (AMD EPYC).", "The learned potential PET-OMat, screening and relaxations of candidate slabs, 6 runs: from 9 s (at most 128 atoms) to 18 min (at most 128 atoms, 12 faces) on 16 vCPUs, summing to 41 min.", "r²SCAN single point, 13 runs (cell with vacuum): from 18 s (35 atoms, 16 k-points) to 89 s (210 atoms, 4 k-points) on 16 vCPUs (AMD EPYC), summing to 8.6 min.", "r²SCAN single point (35 atoms, 9 k-points, cell with vacuum): 59 s on 4 vCPUs (AMD EPYC).", "r²SCAN single point, 3 runs (35 atoms): from 41 s (32 k-points) to 52 s (36 k-points) on 4 vCPUs (Intel Xeon), summing to 2.3 min.", "r²SCAN relaxation in a fixed cell, 8 runs (cell with vacuum): from 21 s (35 atoms, 9 k-points, 6 steps) to 2.7 min (210 atoms, 4 k-points, 9 steps) on 16 vCPUs (AMD EPYC), summing to 9.7 min.", "r²SCAN single point with band energies, 4 runs (cell with vacuum): from 72 s (70 atoms, 16 k-points, bands at 26 k-points) to 4.6 min (210 atoms, 4 k-points, bands at 14 k-points) on 16 vCPUs (AMD EPYC), summing to 9.6 min.", "r²SCAN single point with band energies, 2 runs (35 atoms, bands at 1 k-point): 15 s (25 k-points) and 17 s (24 k-points) on 4 vCPUs (AMD EPYC).", "HSE06 single point with band energies (35 atoms, 24 k-points, bands at 2 k-points): 58 s on 16 vCPUs (AMD EPYC).", "HSE06 single point, 4 runs (cell with vacuum): from 46 s (35 atoms, 9 k-points) to 3.6 min (70 atoms, 6 k-points) on 16 vCPUs, summing to 10 min.", "Together these used 22 vCPU-hours.", "These runs were for 4 cuts of its faces together."]}}